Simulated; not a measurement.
{"formula": "Al2TeSe4", "space_group": "I4/m", "property": "band gap under pressure", "method": {"name": "r²SCAN+rVV10, from cells of slightly less and more volume with the shape and atoms relaxed, at 0 K", "program": "dft", "known_error": "In our tests of r²SCAN on nine mostly stiff crystals without moments, the gap's dE/d ln V was on average 1.0 eV from the measured one and its dE/dP 7 meV per GPa, though a soft crystal's error per GPa can be many times that."}, "notes": ["The slopes leave out spin–orbit coupling, which can change them.", "The remaining notes are on the crystal's structure and ground state.", "The gap in r²SCAN+rVV10 is typically 20 to 30% too narrow, by our tests.", "With spin–orbit coupling a gap in r²SCAN+rVV10 is usually too narrow, so it needn't be nearer the real one than the gap without."], "caution": "Some of these results are doubtful; see the notes after them.", "structure": {"cell": {"a": 7.548, "c": 6.352}, "sites": [["Al", "4d", 0, 0.5, 0.25], ["Te", "2a", 0, 0, 0], ["Se", "8h", 0.1731, 0.3332, 0]], "relaxed_in": "r²SCAN+rVV10", "starting_structure": "a calculated one, made by putting other elements into a structure from the Materials Project or the Crystallography Open Database and relaxing it with the learned potential PET-OMat"}, "values": {"gap_slope_with_pressure_meV_per_GPa": -9.8, "gap_slope_with_log_volume_eV": 0.25, "least_direct_gap_slope_with_log_volume_eV": 0.58, "hydrostatic_bulk_modulus_GPa": 25.0}, "ground_state": {"method": "r²SCAN+rVV10", "program": "dft", "energy_above_hull_meV_per_atom": 0, "band_gap_eV": 1.69, "band_gap_with_spin_orbit_eV": 1.58, "magnetic_order": "none"}, "notes_on_the_results": {"notes": ["With 2% less and more volume (steps of 0.02 in ln V), and the shape and atoms relaxed, the pressure changes by +0.53 and −0.47 GPa, which is a bulk modulus of 25.0 GPa. Each 1% of volume changes a by 0.44% and c by 0.12%.", "The r²SCAN+rVV10 gap changes by −2 meV when squeezed and by +8 meV when stretched, so dE/d ln V is 0.25 eV and dE/dP is −9.8 meV per GPa. The two sides differ, so that slope is rough.", "The least direct gap changes by −11 meV when squeezed and by +12 meV when stretched, so its dE/d ln V is 0.58 eV and its dE/dP is −23.4 meV per GPa.", "A slope of under 1 eV in the volume is within the method's error, so even its sign is unsure."]}, "run_times": {"this_property": ["r²SCAN+rVV10 relaxation in a fixed cell, 5 runs (7 atoms, 6×6×6 k-mesh): from 6 s to 11 s (both of those: 3 steps) on 16 vCPUs (AMD EPYC), summing to 41 s.", "r²SCAN+rVV10 single point with band energies, 3 runs (7 atoms, 45 k-points, bands at 31 k-points): 8 to 9 s each on 4 vCPUs (AMD EPYC), summing to 26 s.", "Together these used 13 vCPU-minutes."]}}